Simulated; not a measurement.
{"formula": "Sc11Ru4", "space_group": "Fm-3m", "property": "plasma frequency and Fermi velocity", "method": {"name": "r²SCAN", "program": "The DFT code and BoltzTraP2 26.3.1", "known_error": "In our tests on 28 metals, its plasma frequencies missed the measured ones by 13% in the median and were mostly too high, most of all in the magnets Fe and FeSn, at 1.7 and 2.6 times the measured."}, "notes": ["BoltzTraP2 interpolated the bands from 104 irreducible k-points. The sums over the Fermi surface are at 300 K, without spin–orbit coupling. The plasma frequency is Drude's, unscreened. All electrons are taken to have one mean free path λ, which isn't calculated. Correlations that make electrons heavier are left out."], "structure": {"cell": {"a": 13.336}, "sites": [["Sc", "24e", 0.1974, 0, 0], ["Sc", "32f", 0.156, 0.156, 0.156], ["Sc", "32f", 0.3835, 0.3835, 0.3835], ["Ru", "4a", 0, 0, 0], ["Ru", "4b", 0.5, 0.5, 0.5], ["Ru", "24d", 0, 0.25, 0.25]], "relaxed_in": "r²SCAN", "starting_structure": "a calculated one from the Materials Project"}, "values": {"plasma_frequency_eV": 1.62, "rms_fermi_velocity_1e5_m_per_s": 2.29, "resistivity_times_mean_free_path_1e-16_ohm_m2": 46.8}, "ground_state": {"method": "r²SCAN", "program": "dft", "energy_above_hull_meV_per_atom": 0, "magnetic_order": "none"}, "notes_on_the_results": {"notes": ["On their own k-mesh, these sums have 0.38 states per eV and atom at the Fermi level."]}, "run_times": {"this_property": ["r²SCAN single point with band energies, 7 runs (30 atoms, 5×5×5 k-mesh): from 16 s (bands at 10 k-points) to 2.1 min (bands at 320 k-points) on 16 vCPUs (AMD EPYC), summing to 7.6 min.", "BoltzTraP2, band interpolation and Boltzmann transport, 4 runs (30 atoms, 15 bands): from 3 s (10 irreducible k-points) to 5 s (104 irreducible k-points) on 4 vCPUs (AMD EPYC), summing to 17 s.", "Together these used 2.1 vCPU-hours."]}}